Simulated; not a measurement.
{"formula": "Sr3Ga4Sn2", "space_group": "C2/m", "property": "Bader charges", "method": {"name": "r²SCAN, with Bader's analysis of the density", "program": "our DFT code", "known_error": "In our tests on over 100 crystals, our DFT code's and VASP's mean charges of an element differed by 0.01 e in the median, and by about 0.3 e at most, in perchlorates, where our DFT code's match a calculation with all the electrons."}, "notes": ["Sites are numbered by element in the order of the structure's list, and are given only where an element's atoms differ by 0.05 e or more.", "A Bader charge is not an oxidation state: in a salt it's usually smaller, and in an alloy it also counts how the atoms share the space.", "Our own script averages the atoms' charges, and gives any maximum of the density on a bond between two like atoms of a non-metal or metalloid to those atoms.", "Electrons between the atoms, as in an electride, count as an atom's unless the density has a maximum there.", "The values leave out spin–orbit coupling."], "values": {"mean_charges_e": {"Sr": 1.38, "Ga": -0.56, "Sn": -0.94}, "charges_of_unlike_sites_e": {"Ga1": -0.53, "Ga2": -0.59}, "mean_basin_volumes_Å3": {"Sr": 21.2, "Ga": 27.4, "Sn": 38.0}}, "structure": {"cell": {"a": 12.466, "b": 4.453, "c": 9.048, "beta": 96.97}, "sites": [["Sr", "2a", 0, 0, 0], ["Sr", "4i", 0.3328, 0, 0.3304], ["Ga", "4i", 0.0327, 0, 0.3772], ["Ga", "4i", 0.2607, 0, 0.9432], ["Sn", "4i", 0.382, 0, 0.7178]], "relaxed_in": "r²SCAN", "starting_structure": "a calculated one from the Alexandria database"}, "ground_state": {"method": "r²SCAN", "program": "our DFT code", "energy_above_hull_meV_per_atom": 8, "magnetic_order": "none"}, "run_times": {"this_property": ["Our DFT code, r²SCAN single point with Bader charges (9 atoms, 384 k-points): 16 s on 16 vCPUs (AMD EPYC)."]}}